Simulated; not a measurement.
{"material": "amorphous Si₃₆N₂₈C₂₀H₁₆ at 2.019 g/cm³", "nominal_atomic_percent": {"C": 20.0, "H": 16.0, "N": 28.0, "Si": 36.0}, "how_its_cells_were_made": "Learned potentials (NEPs) cooled 6 melts of about 114 atoms (starting temperature 3300 to 3800 K) at 7.2 to 30 K/ps, at the stated density. Of several coolings of each, the amorphous one of lowest energy was annealed by the learned potential PET-MAD. The amorphous ones were 6 from the NEP fitted to PBEsol. VASP, in r²SCAN+rVV10 without spin, then relaxed each glass's atoms at 0 K. Springs hindered gas molecules from forming while it was hot. The density is an input. So fast a quench leaves far more dangling bonds than a real film has, and the composition may really crystallise or unmix.", "cell": "Number 3 of 6. One cell's values scatter about the glass's.", "atoms_in_the_cell": {"C": 22, "H": 18, "N": 32, "Si": 41}, "structure": {"method": "A learned potential's quench, last relaxed in r²SCAN+rVV10 by our DFT code.", "cubic_cell_side_angstrom": 11.568, "positions_angstrom": {"C": [[1.2, 5.66, 11.49], [5.26, 7.58, 3.11], [1.93, 2.65, 3.86], [5.88, 0.45, 3.47], [6.1, 0.63, 6.97], [8.39, 2.97, 1.53], [9.51, 5.37, 0.1], [7.1, 5.54, 9.75], [6.7, 0.64, 11.53], [0.05, 8.09, 3.87], [5.63, 3.39, 11.56], [3.33, 2.14, 4.25], [2.82, 3.07, 10.45], [9.43, 2.94, 4.35], [8.25, 2.9, 9.99], [5.89, 7.58, 0.09], [6.46, 0.79, 8.3], [5.49, 3.39, 8.64], [3.22, 8.12, 0.02], [6.89, 1.36, 4.12], [0.2, 5.22, 3.92], [5.66, 10.59, 4.21]], "H": [[1.01, 10.38, 7.2], [1.94, 2.41, 10.47], [0.55, 3.06, 7.45], [1.77, 2.63, 2.77], [7.62, 6.55, 7.73], [6.68, 10.15, 4.1], [5.76, 7.46, 4.08], [7.74, 8.27, 9.77], [9.38, 2.65, 1.16], [9.14, 2.27, 9.97], [3.32, 0.48, 1.18], [11.07, 9.01, 3.64], [3.3, 1.52, 5.14], [11.57, 8.94, 1.24], [7.83, 7.9, 2.07], [1.3, 5.21, 0.91], [11.34, 6.69, 1.41], [1.12, 2.05, 4.28]], "N": [[8.47, 7.06, 7.44], [9.48, 5.67, 2.9], [2.63, 7.55, 8.19], [2.76, 7.71, 5.46], [11.4, 6.89, 7.38], [1.62, 5.13, 8.77], [7.88, 2.83, 6.86], [9.8, 9.41, 6.92], [0.92, 8.78, 0.86], [3.73, 1.4, 1.33], [5.37, 10.02, 9.94], [4.22, 5.66, 7.06], [3.48, 5.16, 4.26], [6.76, 9.44, 7.19], [5.22, 10.08, 1.38], [1.15, 9.45, 6.8], [2.92, 9.5, 3.02], [11.28, 7.59, 5.18], [3.19, 3.08, 7.49], [10.09, 4.93, 6.39], [6.91, 5.43, 1.78], [4.24, 9.66, 7.11], [10.08, 5.29, 9.21], [5.4, 7.6, 8.86], [5.5, 3.49, 5.71], [4.03, 5.63, 10.09], [4.33, 1.11, 10.01], [1.63, 5.04, 6.06], [0.29, 7.41, 9.94], [4.2, 5.51, 1.38], [2.35, 7.09, 2.68], [5.14, 3.3, 2.79]], "Si": [[10.16, 4.39, 3.74], [10.94, 5.84, 10.71], [3.9, 2.45, 9.0], [11.48, 5.94, 5.71], [6.71, 7.22, 10.05], [1.72, 3.96, 7.51], [4.95, 9.18, 11.46], [6.59, 7.16, 1.76], [6.58, 11.34, 1.57], [4.51, 1.61, 2.86], [5.43, 9.21, 8.38], [8.31, 1.94, 3.19], [1.09, 6.79, 8.58], [2.35, 4.8, 10.32], [8.67, 4.76, 10.17], [2.42, 8.55, 1.63], [4.3, 6.63, 0.04], [1.72, 4.41, 4.34], [4.72, 9.46, 2.97], [9.86, 6.05, 7.75], [4.18, 2.18, 11.43], [4.07, 6.61, 8.55], [6.62, 2.01, 5.78], [8.57, 4.93, 1.54], [5.56, 4.37, 1.51], [7.29, 2.37, 0.02], [5.82, 0.16, 10.0], [4.71, 3.97, 7.14], [11.2, 8.57, 6.61], [1.37, 7.57, 11.26], [2.75, 8.76, 6.92], [5.7, 4.5, 10.05], [5.61, 10.53, 6.2], [8.34, 8.75, 7.19], [4.52, 3.57, 4.34], [3.12, 6.07, 5.82], [9.15, 3.51, 5.98], [11.06, 6.54, 2.82], [2.01, 8.23, 3.95], [7.19, 2.53, 8.5], [3.86, 6.34, 2.84]]}}, "density": {"method": "It's an input.", "g_per_cm3": 2.02}, "pressure": {"method": "The static pressure at that density, in r²SCAN+rVV10 by our DFT code.", "known_error": "It was within 1.5 GPa of VASP's in 19 films. It depends on the quench, and isn't a prediction of a deposited film's stress.", "gpa": -2.7}, "thermal_conductivity": {"method": "Calculated by the harmonic theory of Allen and Feldman, in r²SCAN+rVV10 without spin, by our plane-wave PAW DFT code. That relaxed the cell's atoms again at its volume, to 0.003 eV/Å, and found its force constants by perturbation theory, at 500 eV and the k-point (¼, ¼, ¼). They were interpolated to 4×4×4 wavevectors, with the long-ranged forces of the Born charges. A mode's diffusivity sums its couplings to the others by the heat flux, and we gave that sum's delta function a Gaussian's standard deviation of 1.8 meV, which is four spacings of the lower half of the modes. The modes have Bose–Einstein statistics, and the structure is frozen at every temperature. Anharmonicity, the long free paths of sound waves, any electrons' heat and a film's interfaces are left out.", "known_error": "It failed its check, and can read far too low. For 17 films of silicon nitride, silicon and carbon at room temperature, it gave a median 0.7 of the measured value, and 0.4 to 1.0 for eight in ten. It told them apart no better than one constant does. Hydrogenated silicon came out at a third of the measured value, and a bulk diamond-like carbon at under a tenth. Three carbon films read 0.8 to 1.5 at room temperature, and 0.4 to 0.9 at 100 K.", "cautions": ["Some of these results are doubtful; see the notes after them."], "at_300_k_w_per_m_k": 0.793, "along_x_y_and_z_at_300_k_w_per_m_k": [0.701, 0.616, 1.06], "by_temperature_w_per_m_k": {"100 K": 0.322, "150 K": 0.495, "200 K": 0.625, "250 K": 0.721, "300 K": 0.793, "400 K": 0.888, "500 K": 0.945, "600 K": 0.981}, "notes_on_the_results": {"cautions": ["In this cell, halving or doubling the Gaussian changes the value at 100 K by 15%."]}}, "dielectric_response": {"method": "Perturbation theory in r²SCAN+rVV10 by our DFT code, on a shifted 2×2×2 mesh, with the ions' part from the harmonic modes at Γ. One soft mode can dominate that part in a cell.", "known_error": "These weren't checked against measurements, and defect levels in a quenched cell's gap can inflate them. In 16 cells the electronic constant was a median 7% above that of a method in VASP, and the static one 11%.", "electronic_dielectric_constant": 4.29, "static_dielectric_constant": 7.34, "mean_born_charges_e": {"C": -1.67, "H": -0.02, "N": -2.37, "Si": 2.76}}, "notes_on_the_results": {"remarks": ["The cells that count have small voids, as 3% of their volume lies over 2.5 Å from any atom."]}, "run_times": ["r²SCAN+rVV10 relaxation, perturbation theory with a field and Allen–Feldman sums in our DFT code (113 atoms): 906 s on 16 vCPUs (AMD EPYC)."]}